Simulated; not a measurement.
{"material": "amorphous La₀.₇Si₀.₃O₁.₂N₀.₃ on GaN", "family": "amorphous insulators on GaN and silicon carbide", "design": {"channel": "GaN", "host": "La", "guest": "Si", "share": 0.3, "nitrogen": 0.2}, "what": "one periodic stack of amorphous La₀.₇Si₀.₃O₁.₂N₀.₃ and GaN(0001), with two interfaces", "formula": "Ga120La28H18N134O54Si12", "method": "Quenched from the melt with the learned potential PET-MAD, and partly relaxed in r²SCAN with the channel's inner planes held. The barriers use this stack's line-up, HSE06 edges for the channel, and dielectric-dependent PBE0 edges for the vibrating glass. The channel is two mirrored halves, whose backs are capped with hydrogen and face each other across a gap.", "check_against_measurements": {"summary": "Barriers for holes were compared with 18 photoemission values from three groups, mostly of simple oxides on GaN. A change of insulator within one group's values was 0.63 eV off, against 1.03 eV for predicting no change, but among the metal oxides alone it was hardly better than predicting no change. Barriers for electrons failed the same check (1.6 eV off, no better than no change), and oxynitrides, the interface's own dipole and the other properties are unchecked.", "properties": {"barrier for holes": {"bar": "missed, with an error in a change of 0.63 eV, where 0.5 was allowed and predicting no change gives 1.03", "least_change_taken_as_resolved": "0.65 eV"}}, "failed": {"barrier for electrons": "an error in a change of 1.63 eV, against a bar of 0.50 and 1.60 for predicting no change"}}, "known_limit": "Against 12 measured cases on GaN and SiC, ten of this method's conduction edges were within about 0.8 eV, as often high as low. MgO's was about 3 eV too low, and that of an oxide of Al and Ti 1.5 eV too high. So a change in the barrier for electrons between insulators was no better than predicting none.", "caveats": ["By our own rule, a cell is partly crystallised if its cations' strongest Bragg peak is over half a perfect crystal's. Glassy ones have 0.15 to 0.4 of it, and some lie between.", "The hybrid's gaps of these glasses can miss those of real films by about 2 eV either way. Silica's is 9.9 eV against a measured 8.9 (Afanas'ev and Stesmans, 2000), and MgO's barriers on GaN are 2.3 eV for holes and 0.1 for electrons, against a measured 1.2 and 2.8 (Supardan and colleagues, 2019)."], "against_photoemission": "This very pair wasn't compared. In the check's La₂O₃ on GaN, the barrier for holes is 0.97 eV below one group's measured value. Nitrogen moves the valence edge, and this design may miss by another amount.", "quench_ps": 13.8, "partly_crystallised": false, "strongest_bragg_peak_of_the_cations": 0.279, "barriers_ev": {"electrons": 2.201, "holes": -0.698}, "r2scan_gap_at_one_k_point_ev": 0.693, "largest_force_left_ev_angstrom": 0.179, "structure_from_learned_potential": {"lattice_angstrom": [[9.567, 5.524, 0.0], [-9.567, 5.524, 0.0], [0.0, 0.0, 47.008]], "sites_fractional": [["Ga", 0.9965, 0.4932, 0.5984], ["Ga", 0.1671, 0.8308, 0.5901], ["Ga", 0.9928, 0.9927, 0.5977], ["Ga", 0.1685, 0.3322, 0.5892], ["Ga", 0.3362, 0.6688, 0.602], ["Ga", 0.3313, 0.1696, 0.5954], ["Ga", 0.5048, 0.5045, 0.5981], ["Ga", 0.6674, 0.8329, 0.5941], ["Ga", 0.5043, 0.9991, 0.5938], ["Ga", 0.6593, 0.3276, 0.5951], ["Ga", 0.8368, 0.6556, 0.5967], ["Ga", 0.8338, 0.162, 0.5989], ["N", 0.1665, 0.662, 0.5851], ["N", 0.3337, 0.0009, 0.5837], ["N", 0.1598, 0.1599, 0.5827], ["N", 0.3347, 0.5032, 0.5844], ["N", 0.4963, 0.8272, 0.5819], ["N", 0.4975, 0.3344, 0.5814], ["N", 0.6745, 0.6672, 0.5835], ["N", 0.8334, 0.9997, 0.5824], ["N", 0.671, 0.1673, 0.5827], ["N", 0.8315, 0.4906, 0.5827], ["N", 0.999, 0.8284, 0.5831], ["N", 0.9999, 0.3308, 0.5835], ["Ga", 0.1673, 0.6638, 0.5418], ["Ga", 0.3349, 0.0016, 0.5406], ["Ga", 0.1655, 0.1642, 0.5406], ["Ga", 0.3362, 0.5031, 0.5416], ["Ga", 0.4991, 0.8317, 0.5411], ["Ga", 0.5004, 0.3344, 0.5409], ["Ga", 0.6677, 0.6664, 0.5417], ["Ga", 0.8333, 0.0007, 0.5414], ["Ga", 0.6684, 0.1675, 0.5413], ["Ga", 0.8329, 0.4987, 0.5414], ["Ga", 0.998, 0.8327, 0.5409], ["Ga", 0.9976, 0.3325, 0.5412], ["N", 0.0, 0.5, 0.528], ["N", 0.1667, 0.8333, 0.528], ["N", 0.0, 0.0, 0.528], ["N", 0.1667, 0.3333, 0.528], ["N", 0.3333, 0.6667, 0.528], ["N", 0.3333, 0.1667, 0.528], ["N", 0.5, 0.5, 0.528], ["N", 0.6667, 0.8333, 0.528], ["N", 0.5, 0.0, 0.528], ["N", 0.6667, 0.3333, 0.528], ["N", 0.8333, 0.6667, 0.528], ["N", 0.8333, 0.1667, 0.528], ["Ga", 0.0, 0.5, 0.4864], ["Ga", 0.1667, 0.8333, 0.4864], ["Ga", 0.0, 0.0, 0.4864], ["Ga", 0.1667, 0.3333, 0.4864], ["Ga", 0.3333, 0.6667, 0.4864], ["Ga", 0.3333, 0.1667, 0.4864], ["Ga", 0.5, 0.5, 0.4864], ["Ga", 0.6667, 0.8333, 0.4864], ["Ga", 0.5, 0.0, 0.4864], ["Ga", 0.6667, 0.3333, 0.4864], ["Ga", 0.8333, 0.6667, 0.4864], ["Ga", 0.8333, 0.1667, 0.4864], ["N", 0.1667, 0.6667, 0.4728], ["N", 0.3333, 1.0, 0.4728], ["N", 0.1667, 0.1667, 0.4728], ["N", 0.3333, 0.5, 0.4728], ["N", 0.5, 0.8333, 0.4728], ["N", 0.5, 0.3333, 0.4728], ["N", 0.6667, 0.6667, 0.4728], ["N", 0.8333, 1.0, 0.4728], ["N", 0.6667, 0.1667, 0.4728], ["N", 0.8333, 0.5, 0.4728], ["N", 0.0, 0.8333, 0.4728], ["N", 1.0, 0.3333, 0.4728], ["Ga", 0.1667, 0.6667, 0.4311], ["Ga", 0.3333, 1.0, 0.4311], ["Ga", 0.1667, 0.1667, 0.4311], ["Ga", 0.3333, 0.5, 0.4311], ["Ga", 0.5, 0.8333, 0.4311], ["Ga", 0.5, 0.3333, 0.4311], ["Ga", 0.6667, 0.6667, 0.4311], ["Ga", 0.8333, 1.0, 0.4311], ["Ga", 0.6667, 0.1667, 0.4311], ["Ga", 0.8333, 0.5, 0.4311], ["Ga", 0.0, 0.8333, 0.4311], ["Ga", 1.0, 0.3333, 0.4311], ["N", 0.0, 0.5, 0.4175], ["N", 0.1667, 0.8333, 0.4175], ["N", 0.0, 0.0, 0.4175], ["N", 0.1667, 0.3333, 0.4175], ["N", 0.3333, 0.6667, 0.4175], ["N", 0.3333, 0.1667, 0.4175], ["N", 0.5, 0.5, 0.4175], ["N", 0.6667, 0.8333, 0.4175], ["N", 0.5, 0.0, 0.4175], ["N", 0.6667, 0.3333, 0.4175], ["N", 0.8333, 0.6667, 0.4175], ["N", 0.8333, 0.1667, 0.4175], ["Ga", 0.0, 0.5, 0.3759], ["Ga", 0.1667, 0.8333, 0.3759], ["Ga", 0.0, 0.0, 0.3759], ["Ga", 0.1667, 0.3333, 0.3759], ["Ga", 0.3333, 0.6667, 0.3759], ["Ga", 0.3333, 0.1667, 0.3759], ["Ga", 0.5, 0.5, 0.3759], ["Ga", 0.6667, 0.8333, 0.3759], ["Ga", 0.5, 0.0, 0.3759], ["Ga", 0.6667, 0.3333, 0.3759], ["Ga", 0.8333, 0.6667, 0.3759], ["Ga", 0.8333, 0.1667, 0.3759], ["N", 0.1667, 0.6667, 0.3623], ["N", 0.3333, 1.0, 0.3623], ["N", 0.1667, 0.1667, 0.3623], ["N", 0.3333, 0.5, 0.3623], ["N", 0.5, 0.8333, 0.3623], ["N", 0.5, 0.3333, 0.3623], ["N", 0.6667, 0.6667, 0.3623], ["N", 0.8333, 1.0, 0.3623], ["N", 0.6667, 0.1667, 0.3623], ["N", 0.8333, 0.5, 0.3623], ["N", 0.0, 0.8333, 0.3623], ["N", 1.0, 0.3333, 0.3623], ["H", 0.3333, 1.0, 0.3406], ["H", 0.1667, 0.1667, 0.3406], ["H", 0.3333, 0.5, 0.3406], ["H", 0.5, 0.8333, 0.3406], ["H", 0.6667, 0.6667, 0.3406], ["H", 0.6667, 0.1667, 0.3406], ["H", 0.8333, 0.5, 0.3406], ["H", 0.0, 0.8333, 0.3406], ["H", 1.0, 0.3333, 0.3406], ["Ga", 0.9897, 0.4889, 0.9978], ["Ga", 0.1672, 0.8299, 0.0083], ["Ga", 0.9991, 0.9976, 0.9979], ["Ga", 0.1669, 0.3287, 0.9963], ["Ga", 0.3292, 0.6629, 0.9993], ["Ga", 0.3287, 0.1529, 0.9988], ["Ga", 0.4958, 0.5013, 0.999], ["Ga", 0.67, 0.8317, 0.0123], ["Ga", 0.5068, 0.0001, 0.9979], ["Ga", 0.6593, 0.3374, 0.9983], ["Ga", 0.8351, 0.6653, 0.0035], ["Ga", 0.833, 0.1654, 0.9973], ["N", 0.1601, 0.6584, 0.013], ["N", 0.3384, 0.9931, 0.0143], ["N", 0.1652, 0.1619, 0.0121], ["N", 0.3282, 0.4973, 0.0129], ["N", 0.4992, 0.8302, 0.0139], ["N", 0.4896, 0.3287, 0.0132], ["N", 0.6664, 0.6624, 0.0163], ["N", 0.8358, 0.002, 0.0141], ["N", 0.6672, 0.1703, 0.0118], ["N", 0.8312, 0.4962, 0.0143], ["N", 0.0018, 0.8345, 0.0143], ["N", 0.0007, 0.3285, 0.0122], ["Ga", 0.1651, 0.6627, 0.0557], ["Ga", 0.3362, 0.0021, 0.0561], ["Ga", 0.1674, 0.1675, 0.0541], ["Ga", 0.3323, 0.4984, 0.0545], ["Ga", 0.4964, 0.8332, 0.0563], ["Ga", 0.4989, 0.3327, 0.0546], ["Ga", 0.6657, 0.6625, 0.0575], ["Ga", 0.8377, 0.0049, 0.0563], ["Ga", 0.6676, 0.1682, 0.054], ["Ga", 0.8332, 0.4978, 0.0554], ["Ga", 0.9989, 0.8344, 0.0565], ["Ga", 0.001, 0.3327, 0.054], ["N", 0.0, 0.5, 0.0689], ["N", 0.1667, 0.8333, 0.0689], ["N", 0.0, 0.0, 0.0689], ["N", 0.1667, 0.3333, 0.0689], ["N", 0.3333, 0.6667, 0.0689], ["N", 0.3333, 0.1667, 0.0689], ["N", 0.5, 0.5, 0.0689], ["N", 0.6667, 0.8333, 0.0689], ["N", 0.5, 0.0, 0.0689], ["N", 0.6667, 0.3333, 0.0689], ["N", 0.8333, 0.6667, 0.0689], ["N", 0.8333, 0.1667, 0.0689], ["Ga", 0.0, 0.5, 0.1105], ["Ga", 0.1667, 0.8333, 0.1105], ["Ga", 0.0, 0.0, 0.1105], ["Ga", 0.1667, 0.3333, 0.1105], ["Ga", 0.3333, 0.6667, 0.1105], ["Ga", 0.3333, 0.1667, 0.1105], ["Ga", 0.5, 0.5, 0.1105], ["Ga", 0.6667, 0.8333, 0.1105], ["Ga", 0.5, 0.0, 0.1105], ["Ga", 0.6667, 0.3333, 0.1105], ["Ga", 0.8333, 0.6667, 0.1105], ["Ga", 0.8333, 0.1667, 0.1105], ["N", 0.1667, 0.6667, 0.1241], ["N", 0.3333, 1.0, 0.1241], ["N", 0.1667, 0.1667, 0.1241], ["N", 0.3333, 0.5, 0.1241], ["N", 0.5, 0.8333, 0.1241], ["N", 0.5, 0.3333, 0.1241], ["N", 0.6667, 0.6667, 0.1241], ["N", 0.8333, 1.0, 0.1241], ["N", 0.6667, 0.1667, 0.1241], ["N", 0.8333, 0.5, 0.1241], ["N", 0.0, 0.8333, 0.1241], ["N", 1.0, 0.3333, 0.1241], ["Ga", 0.1667, 0.6667, 0.1657], ["Ga", 0.3333, 1.0, 0.1657], ["Ga", 0.1667, 0.1667, 0.1657], ["Ga", 0.3333, 0.5, 0.1657], ["Ga", 0.5, 0.8333, 0.1657], ["Ga", 0.5, 0.3333, 0.1657], ["Ga", 0.6667, 0.6667, 0.1657], ["Ga", 0.8333, 1.0, 0.1657], ["Ga", 0.6667, 0.1667, 0.1657], ["Ga", 0.8333, 0.5, 0.1657], ["Ga", 0.0, 0.8333, 0.1657], ["Ga", 1.0, 0.3333, 0.1657], ["N", 0.0, 0.5, 0.1794], ["N", 0.1667, 0.8333, 0.1794], ["N", 0.0, 0.0, 0.1794], ["N", 0.1667, 0.3333, 0.1794], ["N", 0.3333, 0.6667, 0.1794], ["N", 0.3333, 0.1667, 0.1794], ["N", 0.5, 0.5, 0.1794], ["N", 0.6667, 0.8333, 0.1794], ["N", 0.5, 0.0, 0.1794], ["N", 0.6667, 0.3333, 0.1794], ["N", 0.8333, 0.6667, 0.1794], ["N", 0.8333, 0.1667, 0.1794], ["Ga", 0.0, 0.5, 0.221], ["Ga", 0.1667, 0.8333, 0.221], ["Ga", 0.0, 0.0, 0.221], ["Ga", 0.1667, 0.3333, 0.221], ["Ga", 0.3333, 0.6667, 0.221], ["Ga", 0.3333, 0.1667, 0.221], ["Ga", 0.5, 0.5, 0.221], ["Ga", 0.6667, 0.8333, 0.221], ["Ga", 0.5, 0.0, 0.221], ["Ga", 0.6667, 0.3333, 0.221], ["Ga", 0.8333, 0.6667, 0.221], ["Ga", 0.8333, 0.1667, 0.221], ["N", 0.1667, 0.6667, 0.2346], ["N", 0.3333, 1.0, 0.2346], ["N", 0.1667, 0.1667, 0.2346], ["N", 0.3333, 0.5, 0.2346], ["N", 0.5, 0.8333, 0.2346], ["N", 0.5, 0.3333, 0.2346], ["N", 0.6667, 0.6667, 0.2346], ["N", 0.8333, 1.0, 0.2346], ["N", 0.6667, 0.1667, 0.2346], ["N", 0.8333, 0.5, 0.2346], ["N", 0.0, 0.8333, 0.2346], ["N", 1.0, 0.3333, 0.2346], ["H", 0.3333, 1.0, 0.2563], ["H", 0.1667, 0.1667, 0.2563], ["H", 0.3333, 0.5, 0.2563], ["H", 0.5, 0.8333, 0.2563], ["H", 0.6667, 0.6667, 0.2563], ["H", 0.6667, 0.1667, 0.2563], ["H", 0.8333, 0.5, 0.2563], ["H", 0.0, 0.8333, 0.2563], ["H", 1.0, 0.3333, 0.2563], ["O", 0.8218, 0.6687, 0.9646], ["Si", 0.5584, 0.1414, 0.8759], ["La", 0.7459, 0.2732, 0.9312], ["O", 0.521, 0.2111, 0.7185], ["O", 0.3967, 0.4032, 0.7338], ["O", 0.5652, 0.6255, 0.8582], ["Si", 0.3945, 0.1663, 0.6959], ["O", 0.702, 0.5752, 0.9178], ["La", 0.9629, 0.7439, 0.8258], ["N", 0.5208, 0.5007, 0.6373], ["O", 0.6071, 0.2989, 0.6337], ["O", 0.4791, 0.5196, 0.8066], ["N", 0.9092, 0.9191, 0.6987], ["Si", 0.4863, 0.3379, 0.6438], ["O", 0.4675, 0.9886, 0.8009], ["O", 0.9175, 0.9269, 0.7732], ["O", 0.8091, 0.4423, 0.6811], ["Si", 0.9284, 0.5533, 0.6587], ["N", 0.5283, 0.5469, 0.9599], ["O", 0.0748, 0.6188, 0.8543], ["O", 0.8794, 0.4648, 0.8917], ["O", 0.7827, 0.9047, 0.9115], ["O", 0.5301, 0.9844, 0.9594], ["La", 0.4718, 0.2953, 0.8071], ["La", 0.6522, 0.4736, 0.8741], ["O", 0.6271, 0.6304, 0.6976], ["O", 0.8679, 0.6298, 0.6358], ["N", 0.8306, 0.6501, 0.7669], ["O", 0.4291, 0.9724, 0.8712], ["N", 0.6372, 0.7601, 0.7609], ["La", 0.9977, 0.1472, 0.9263], ["O", 0.9825, 0.4754, 0.637], ["Si", 0.0046, 0.6291, 0.8845], ["La", 0.3079, 0.824, 0.8327], ["Si", 0.0811, 0.5268, 0.7876], ["O", 0.318, 0.0985, 0.9612], ["O", 0.8341, 0.1538, 0.9582], ["Si", 0.5768, 0.6647, 0.8245], ["O", 0.5607, 0.906, 0.6786], ["La", 0.3583, 0.9401, 0.9268], ["Si", 0.7742, 0.7656, 0.7782], ["O", 0.1291, 0.6845, 0.7976], ["O", 0.6354, 0.0253, 0.7506], ["O", 0.3749, 0.0384, 0.6774], ["Si", 0.7912, 0.4942, 0.7838], ["O", 0.7725, 0.4968, 0.8181], ["La", 0.6507, 0.4672, 0.7222], ["Si", 0.2678, 0.2432, 0.7415], ["La", 0.9473, 0.8153, 0.9235], ["O", 0.8482, 0.1636, 0.6375], ["O", 0.3904, 0.6791, 0.7152], ["Si", 0.5227, 0.8514, 0.6459], ["O", 0.1492, 0.3723, 0.6881], ["N", 0.6458, 0.375, 0.9594], ["O", 0.3361, 0.6885, 0.9606], ["La", 0.2763, 0.113, 0.8687], ["O", 0.9703, 0.9629, 0.6355], ["N", 0.0909, 0.3539, 0.8873], ["N", 0.3661, 0.7032, 0.6417], ["O", 0.494, 0.7567, 0.8227], ["La", 0.648, 0.9, 0.8756], ["O", 0.9741, 0.4665, 0.9591], ["O", 0.4646, 0.3198, 0.6788], ["O", 0.1755, 0.9352, 0.8334], ["O", 0.9133, 0.45, 0.7772], ["O", 0.1584, 0.5296, 0.7577], ["La", 0.289, 0.4473, 0.8589], ["N", 0.5385, 0.239, 0.8494], ["La", 0.0762, 0.1703, 0.7974], ["O", 0.2496, 0.1499, 0.7106], ["O", 0.119, 0.2433, 0.7453], ["La", 0.3889, 0.5267, 0.6798], ["La", 0.7884, 0.7582, 0.6615], ["O", 0.3919, 0.3607, 0.8866], ["La", 0.2861, 0.7968, 0.69], ["N", 0.1173, 0.7241, 0.9106], ["La", 0.5831, 0.7962, 0.947], ["La", 0.429, 0.0369, 0.7564], ["La", 0.3918, 0.2992, 0.9356], ["La", 0.0115, 0.3617, 0.7225], ["O", 0.1797, 0.326, 0.9565], ["O", 0.048, 0.6774, 0.6778], ["N", 0.5059, 0.1821, 0.9077], ["La", 0.6905, 0.8987, 0.719], ["O", 0.4772, 0.7969, 0.908], ["O", 0.2376, 0.8771, 0.7306], ["O", 0.3324, 0.2136, 0.6328], ["O", 0.9762, 0.9757, 0.9599], ["Si", 0.675, 0.538, 0.9516], ["La", 0.6721, 0.9729, 0.7957], ["La", 0.9188, 0.3273, 0.8545], ["O", 0.8763, 0.1353, 0.8181], ["O", 0.8494, 0.1615, 0.6987], ["La", 0.6905, 0.1767, 0.6675], ["O", 0.5318, 0.9924, 0.6318], ["N", 0.746, 0.766, 0.8144], ["La", 0.0381, 0.8913, 0.7345], ["O", 0.1107, 0.4312, 0.8102], ["N", 0.2897, 0.1614, 0.7692], ["O", 0.6537, 0.8349, 0.6336], ["O", 0.2486, 0.251, 0.8319], ["La", 0.0141, 0.129, 0.6708], ["O", 0.6479, 0.3694, 0.7692], ["La", 0.1572, 0.532, 0.9307], ["O", 0.9064, 0.6995, 0.8741], ["O", 0.1291, 0.0482, 0.9064], ["N", 0.7145, 0.1429, 0.8795], ["La", 0.3993, 0.5928, 0.7604]]}, "structure_after_r2scan": {"lattice_angstrom": [[9.567, 5.524, 0.0], [-9.567, 5.524, 0.0], [0.0, 0.0, 47.008]], "sites_fractional": [["Ga", 0.0028, 0.4981, 0.5969], ["Ga", 0.1696, 0.8334, 0.5908], ["Ga", 0.997, 0.9961, 0.5982], ["Ga", 0.1709, 0.3354, 0.5903], ["Ga", 0.3406, 0.675, 0.6022], ["Ga", 0.3357, 0.1732, 0.5965], ["Ga", 0.5069, 0.5074, 0.5971], ["Ga", 0.6714, 0.8355, 0.5956], ["Ga", 0.5085, 0.0025, 0.5955], ["Ga", 0.6631, 0.3311, 0.5959], ["Ga", 0.8376, 0.6563, 0.5972], ["Ga", 0.8371, 0.1656, 0.5997], ["N", 0.172, 0.6672, 0.5839], ["N", 0.3373, 0.0036, 0.5843], ["N", 0.1646, 0.1637, 0.5831], ["N", 0.3361, 0.5067, 0.584], ["N", 0.5025, 0.8328, 0.5823], ["N", 0.5007, 0.3358, 0.5813], ["N", 0.6782, 0.6713, 0.5832], ["N", 0.8366, 0.0024, 0.583], ["N", 0.6733, 0.17, 0.5831], ["N", 0.8346, 0.4932, 0.5825], ["N", 0.0007, 0.8298, 0.5833], ["N", 0.0023, 0.3328, 0.5831], ["Ga", 0.1682, 0.665, 0.5418], ["Ga", 0.3357, 0.0021, 0.5414], ["Ga", 0.1659, 0.1648, 0.5412], ["Ga", 0.3358, 0.5033, 0.5419], ["Ga", 0.5, 0.8325, 0.5417], ["Ga", 0.5008, 0.3343, 0.5411], ["Ga", 0.6686, 0.6676, 0.5419], ["Ga", 0.8334, 0.0009, 0.5421], ["Ga", 0.6686, 0.1678, 0.542], ["Ga", 0.8328, 0.4989, 0.5415], ["Ga", 0.9981, 0.8327, 0.5414], ["Ga", 0.998, 0.3324, 0.5414], ["N", 0.0, 0.5, 0.528], ["N", 0.1667, 0.8333, 0.528], ["N", 0.0, 0.0, 0.528], ["N", 0.1667, 0.3333, 0.528], ["N", 0.3333, 0.6667, 0.528], ["N", 0.3333, 0.1667, 0.528], ["N", 0.5, 0.5, 0.528], ["N", 0.6667, 0.8333, 0.528], ["N", 0.5, 0.0, 0.528], ["N", 0.6667, 0.3333, 0.528], ["N", 0.8333, 0.6667, 0.528], ["N", 0.8333, 0.1667, 0.528], ["Ga", 0.0, 0.5, 0.4864], ["Ga", 0.1667, 0.8333, 0.4864], ["Ga", 0.0, 0.0, 0.4864], ["Ga", 0.1667, 0.3333, 0.4864], ["Ga", 0.3333, 0.6667, 0.4864], ["Ga", 0.3333, 0.1667, 0.4864], ["Ga", 0.5, 0.5, 0.4864], ["Ga", 0.6667, 0.8333, 0.4864], ["Ga", 0.5, 0.0, 0.4864], ["Ga", 0.6667, 0.3333, 0.4864], ["Ga", 0.8333, 0.6667, 0.4864], ["Ga", 0.8333, 0.1667, 0.4864], ["N", 0.1667, 0.6667, 0.4728], ["N", 0.3333, 1.0, 0.4728], ["N", 0.1667, 0.1667, 0.4728], ["N", 0.3333, 0.5, 0.4728], ["N", 0.5, 0.8333, 0.4728], ["N", 0.5, 0.3333, 0.4728], ["N", 0.6667, 0.6667, 0.4728], ["N", 0.8333, 1.0, 0.4728], ["N", 0.6667, 0.1667, 0.4728], ["N", 0.8333, 0.5, 0.4728], ["N", 0.0, 0.8333, 0.4728], ["N", 1.0, 0.3333, 0.4728], ["Ga", 0.1667, 0.6667, 0.4311], ["Ga", 0.3333, 1.0, 0.4311], ["Ga", 0.1667, 0.1667, 0.4311], ["Ga", 0.3333, 0.5, 0.4311], ["Ga", 0.5, 0.8333, 0.4311], ["Ga", 0.5, 0.3333, 0.4311], ["Ga", 0.6667, 0.6667, 0.4311], ["Ga", 0.8333, 1.0, 0.4311], ["Ga", 0.6667, 0.1667, 0.4311], ["Ga", 0.8333, 0.5, 0.4311], ["Ga", 0.0, 0.8333, 0.4311], ["Ga", 1.0, 0.3333, 0.4311], ["N", 0.0, 0.5, 0.4175], ["N", 0.1667, 0.8333, 0.4175], ["N", 0.0, 0.0, 0.4175], ["N", 0.1667, 0.3333, 0.4175], ["N", 0.3333, 0.6667, 0.4175], ["N", 0.3333, 0.1667, 0.4175], ["N", 0.5, 0.5, 0.4175], ["N", 0.6667, 0.8333, 0.4175], ["N", 0.5, 0.0, 0.4175], ["N", 0.6667, 0.3333, 0.4175], ["N", 0.8333, 0.6667, 0.4175], ["N", 0.8333, 0.1667, 0.4175], ["Ga", 0.0, 0.5, 0.3759], ["Ga", 0.1667, 0.8333, 0.3759], ["Ga", 0.0, 0.0, 0.3759], ["Ga", 0.1667, 0.3333, 0.3759], ["Ga", 0.3333, 0.6667, 0.3759], ["Ga", 0.3333, 0.1667, 0.3759], ["Ga", 0.5, 0.5, 0.3759], ["Ga", 0.6667, 0.8333, 0.3759], ["Ga", 0.5, 0.0, 0.3759], ["Ga", 0.6667, 0.3333, 0.3759], ["Ga", 0.8333, 0.6667, 0.3759], ["Ga", 0.8333, 0.1667, 0.3759], ["N", 0.1667, 0.6667, 0.3623], ["N", 0.3333, 1.0, 0.3623], ["N", 0.1667, 0.1667, 0.3623], ["N", 0.3333, 0.5, 0.3623], ["N", 0.5, 0.8333, 0.3623], ["N", 0.5, 0.3333, 0.3623], ["N", 0.6667, 0.6667, 0.3623], ["N", 0.8333, 1.0, 0.3623], ["N", 0.6667, 0.1667, 0.3623], ["N", 0.8333, 0.5, 0.3623], ["N", 0.0, 0.8333, 0.3623], ["N", 1.0, 0.3333, 0.3623], ["H", 0.3333, 1.0, 0.3406], ["H", 0.1667, 0.1667, 0.3406], ["H", 0.3333, 0.5, 0.3406], ["H", 0.5, 0.8333, 0.3406], ["H", 0.6667, 0.6667, 0.3406], ["H", 0.6667, 0.1667, 0.3406], ["H", 0.8333, 0.5, 0.3406], ["H", 0.0, 0.8333, 0.3406], ["H", 1.0, 0.3333, 0.3406], ["Ga", 0.9887, 0.4916, 0.9977], ["Ga", 0.1662, 0.8324, 0.0072], ["Ga", 0.9972, 0.0019, 0.9981], ["Ga", 0.1643, 0.3314, 0.9968], ["Ga", 0.3263, 0.6628, 0.9995], ["Ga", 0.3271, 0.1568, 0.9991], ["Ga", 0.4937, 0.5038, 0.9998], ["Ga", 0.669, 0.8328, 0.0107], ["Ga", 0.5033, 0.0018, 0.9976], ["Ga", 0.6577, 0.3414, 0.9979], ["Ga", 0.8344, 0.6677, 0.0032], ["Ga", 0.8293, 0.1692, 0.997], ["N", 0.1584, 0.661, 0.0134], ["N", 0.3364, 0.9959, 0.0144], ["N", 0.1636, 0.1646, 0.0128], ["N", 0.3258, 0.4986, 0.0137], ["N", 0.4982, 0.8317, 0.0137], ["N", 0.4883, 0.3311, 0.0137], ["N", 0.6668, 0.6652, 0.0167], ["N", 0.8327, 0.0048, 0.0142], ["N", 0.6637, 0.1725, 0.0119], ["N", 0.8305, 0.499, 0.0144], ["N", 0.0011, 0.8374, 0.0142], ["N", 0.9981, 0.3306, 0.0125], ["Ga", 0.1647, 0.6633, 0.0554], ["Ga", 0.3359, 0.002, 0.0558], ["Ga", 0.1671, 0.1678, 0.054], ["Ga", 0.3317, 0.4985, 0.0546], ["Ga", 0.4968, 0.8334, 0.0557], ["Ga", 0.4987, 0.3329, 0.0545], ["Ga", 0.6659, 0.6636, 0.0572], ["Ga", 0.8368, 0.0047, 0.0558], ["Ga", 0.6671, 0.1686, 0.0536], ["Ga", 0.833, 0.4981, 0.0551], ["Ga", 0.999, 0.8346, 0.056], ["Ga", 0.0005, 0.3328, 0.0538], ["N", 0.0, 0.5, 0.0689], ["N", 0.1667, 0.8333, 0.0689], ["N", 0.0, 0.0, 0.0689], ["N", 0.1667, 0.3333, 0.0689], ["N", 0.3333, 0.6667, 0.0689], ["N", 0.3333, 0.1667, 0.0689], ["N", 0.5, 0.5, 0.0689], ["N", 0.6667, 0.8333, 0.0689], ["N", 0.5, 0.0, 0.0689], ["N", 0.6667, 0.3333, 0.0689], ["N", 0.8333, 0.6667, 0.0689], ["N", 0.8333, 0.1667, 0.0689], ["Ga", 0.0, 0.5, 0.1105], ["Ga", 0.1667, 0.8333, 0.1105], ["Ga", 0.0, 0.0, 0.1105], ["Ga", 0.1667, 0.3333, 0.1105], ["Ga", 0.3333, 0.6667, 0.1105], ["Ga", 0.3333, 0.1667, 0.1105], ["Ga", 0.5, 0.5, 0.1105], ["Ga", 0.6667, 0.8333, 0.1105], ["Ga", 0.5, 0.0, 0.1105], ["Ga", 0.6667, 0.3333, 0.1105], ["Ga", 0.8333, 0.6667, 0.1105], ["Ga", 0.8333, 0.1667, 0.1105], ["N", 0.1667, 0.6667, 0.1241], ["N", 0.3333, 1.0, 0.1241], ["N", 0.1667, 0.1667, 0.1241], ["N", 0.3333, 0.5, 0.1241], ["N", 0.5, 0.8333, 0.1241], ["N", 0.5, 0.3333, 0.1241], ["N", 0.6667, 0.6667, 0.1241], ["N", 0.8333, 1.0, 0.1241], ["N", 0.6667, 0.1667, 0.1241], ["N", 0.8333, 0.5, 0.1241], ["N", 0.0, 0.8333, 0.1241], ["N", 1.0, 0.3333, 0.1241], ["Ga", 0.1667, 0.6667, 0.1657], ["Ga", 0.3333, 1.0, 0.1657], ["Ga", 0.1667, 0.1667, 0.1657], ["Ga", 0.3333, 0.5, 0.1657], ["Ga", 0.5, 0.8333, 0.1657], ["Ga", 0.5, 0.3333, 0.1657], ["Ga", 0.6667, 0.6667, 0.1657], ["Ga", 0.8333, 1.0, 0.1657], ["Ga", 0.6667, 0.1667, 0.1657], ["Ga", 0.8333, 0.5, 0.1657], ["Ga", 0.0, 0.8333, 0.1657], ["Ga", 1.0, 0.3333, 0.1657], ["N", 0.0, 0.5, 0.1794], ["N", 0.1667, 0.8333, 0.1794], ["N", 0.0, 0.0, 0.1794], ["N", 0.1667, 0.3333, 0.1794], ["N", 0.3333, 0.6667, 0.1794], ["N", 0.3333, 0.1667, 0.1794], ["N", 0.5, 0.5, 0.1794], ["N", 0.6667, 0.8333, 0.1794], ["N", 0.5, 0.0, 0.1794], ["N", 0.6667, 0.3333, 0.1794], ["N", 0.8333, 0.6667, 0.1794], ["N", 0.8333, 0.1667, 0.1794], ["Ga", 0.0, 0.5, 0.221], ["Ga", 0.1667, 0.8333, 0.221], ["Ga", 0.0, 0.0, 0.221], ["Ga", 0.1667, 0.3333, 0.221], ["Ga", 0.3333, 0.6667, 0.221], ["Ga", 0.3333, 0.1667, 0.221], ["Ga", 0.5, 0.5, 0.221], ["Ga", 0.6667, 0.8333, 0.221], ["Ga", 0.5, 0.0, 0.221], ["Ga", 0.6667, 0.3333, 0.221], ["Ga", 0.8333, 0.6667, 0.221], ["Ga", 0.8333, 0.1667, 0.221], ["N", 0.1667, 0.6667, 0.2346], ["N", 0.3333, 1.0, 0.2346], ["N", 0.1667, 0.1667, 0.2346], ["N", 0.3333, 0.5, 0.2346], ["N", 0.5, 0.8333, 0.2346], ["N", 0.5, 0.3333, 0.2346], ["N", 0.6667, 0.6667, 0.2346], ["N", 0.8333, 1.0, 0.2346], ["N", 0.6667, 0.1667, 0.2346], ["N", 0.8333, 0.5, 0.2346], ["N", 0.0, 0.8333, 0.2346], ["N", 1.0, 0.3333, 0.2346], ["H", 0.3333, 1.0, 0.2563], ["H", 0.1667, 0.1667, 0.2563], ["H", 0.3333, 0.5, 0.2563], ["H", 0.5, 0.8333, 0.2563], ["H", 0.6667, 0.6667, 0.2563], ["H", 0.6667, 0.1667, 0.2563], ["H", 0.8333, 0.5, 0.2563], ["H", 0.0, 0.8333, 0.2563], ["H", 1.0, 0.3333, 0.2563], ["O", 0.8195, 0.6764, 0.9648], ["Si", 0.5418, 0.1574, 0.8756], ["La", 0.7408, 0.2884, 0.9292], ["O", 0.5374, 0.2671, 0.7236], ["O", 0.3926, 0.4276, 0.7371], ["O", 0.5528, 0.6453, 0.8576], ["Si", 0.4215, 0.2089, 0.6987], ["O", 0.6898, 0.5854, 0.9184], ["La", 0.95, 0.7697, 0.8267], ["N", 0.5224, 0.5077, 0.6356], ["O", 0.6198, 0.3139, 0.6346], ["O", 0.4548, 0.5404, 0.8065], ["N", 0.9307, 0.9296, 0.7014], ["Si", 0.4953, 0.3497, 0.6439], ["O", 0.4693, 0.0249, 0.801], ["O", 0.879, 0.9433, 0.769], ["O", 0.8516, 0.4446, 0.6801], ["Si", 0.9483, 0.5641, 0.6568], ["N", 0.5252, 0.5559, 0.9617], ["O", 0.0646, 0.6438, 0.8542], ["O", 0.8693, 0.4847, 0.8917], ["O", 0.7655, 0.9186, 0.9109], ["O", 0.5121, 0.9812, 0.9594], ["La", 0.4483, 0.3081, 0.8075], ["La", 0.6361, 0.489, 0.8735], ["O", 0.6336, 0.6649, 0.6955], ["O", 0.8665, 0.6248, 0.6357], ["N", 0.8339, 0.6718, 0.7726], ["O", 0.4185, 0.9851, 0.8723], ["N", 0.6176, 0.7266, 0.7556], ["La", 0.9913, 0.164, 0.9268], ["O", 0.0178, 0.5021, 0.6351], ["Si", 0.9927, 0.6496, 0.8843], ["La", 0.3005, 0.855, 0.831], ["Si", 0.0663, 0.5431, 0.7907], ["O", 0.3118, 0.1064, 0.9617], ["O", 0.8218, 0.1633, 0.9584], ["Si", 0.5584, 0.6846, 0.8239], ["O", 0.5606, 0.9001, 0.6808], ["La", 0.3444, 0.9558, 0.9257], ["Si", 0.7573, 0.7763, 0.7775], ["O", 0.127, 0.7072, 0.7976], ["O", 0.6198, 0.0159, 0.7514], ["O", 0.4234, 0.081, 0.6835], ["Si", 0.7763, 0.513, 0.7901], ["O", 0.7401, 0.5235, 0.8234], ["La", 0.6407, 0.5235, 0.731], ["Si", 0.2631, 0.2638, 0.741], ["La", 0.9322, 0.8294, 0.9232], ["O", 0.8561, 0.1749, 0.6378], ["O", 0.3073, 0.6405, 0.7126], ["Si", 0.5329, 0.86, 0.6471], ["O", 0.1687, 0.3766, 0.6807], ["N", 0.6442, 0.3852, 0.9598], ["O", 0.323, 0.683, 0.9614], ["La", 0.2568, 0.1365, 0.8686], ["O", 0.986, 0.9726, 0.636], ["N", 0.0754, 0.3694, 0.8891], ["N", 0.3743, 0.7162, 0.6412], ["O", 0.4806, 0.7821, 0.8234], ["La", 0.6279, 0.915, 0.8752], ["O", 0.972, 0.4725, 0.9593], ["O", 0.4817, 0.3501, 0.6789], ["O", 0.1613, 0.959, 0.8335], ["O", 0.8934, 0.4617, 0.7906], ["O", 0.1159, 0.5228, 0.7594], ["La", 0.2777, 0.4725, 0.8593], ["N", 0.5107, 0.2497, 0.85], ["La", 0.0704, 0.2165, 0.7954], ["O", 0.2667, 0.1795, 0.7105], ["O", 0.1187, 0.271, 0.7419], ["La", 0.3987, 0.5496, 0.6765], ["La", 0.8147, 0.7735, 0.6636], ["O", 0.3786, 0.3824, 0.8876], ["La", 0.2926, 0.8249, 0.6898], ["N", 0.1022, 0.7415, 0.9114], ["La", 0.5652, 0.7967, 0.945], ["La", 0.4425, 0.0702, 0.7555], ["La", 0.3837, 0.3119, 0.9355], ["La", 0.0468, 0.4197, 0.7134], ["O", 0.1751, 0.3278, 0.9576], ["O", 0.06, 0.6988, 0.6749], ["N", 0.4941, 0.1987, 0.9079], ["La", 0.7176, 0.9194, 0.721], ["O", 0.4502, 0.7914, 0.9069], ["O", 0.2484, 0.8958, 0.7321], ["O", 0.3438, 0.2159, 0.634], ["O", 0.964, 0.9839, 0.9608], ["Si", 0.6703, 0.5469, 0.952], ["La", 0.6695, 0.997, 0.7977], ["La", 0.9065, 0.3459, 0.8545], ["O", 0.8721, 0.1594, 0.8192], ["O", 0.8664, 0.1829, 0.6992], ["La", 0.7027, 0.192, 0.6698], ["O", 0.5423, 0.0022, 0.6335], ["N", 0.7247, 0.7926, 0.8127], ["La", 0.0562, 0.9229, 0.7405], ["O", 0.1141, 0.4583, 0.8128], ["N", 0.2656, 0.1691, 0.7689], ["O", 0.6641, 0.8423, 0.6351], ["O", 0.2308, 0.2745, 0.8317], ["La", 0.0278, 0.1417, 0.6722], ["O", 0.6382, 0.3922, 0.7741], ["La", 0.1484, 0.5532, 0.9283], ["O", 0.8943, 0.7208, 0.8748], ["O", 0.1223, 0.0636, 0.9086], ["N", 0.7002, 0.1626, 0.8787], ["La", 0.3738, 0.6125, 0.76]]}, "definitions": "The barrier for holes is the channel's valence edge less the insulator's, and that for electrons is the insulator's conduction edge less the channel's. By our own rule, the glass's valence edge passes over one filled level for every 20 anions, which in oxides usually puts it 0.2 to 0.7 eV under the highest, and with nitrogen can put it further. Its conduction edge passes over up to as many empty levels that are spread over fewer than ten atoms.", "run_times": ["r²SCAN and HSE06 on the channel's crystal (4 atoms): 11 s on 16 vCPUs (Intel Xeon).", "melt, quench and vibrations of the glass with PET-MAD, 6 runs (100 atoms): 1,238 to 1,759 s each on 4 vCPUs (AMD EPYC).", "r²SCAN relaxation of the glass in the DFT code, 6 runs (100 atoms): 263 to 801 s each on 16 vCPUs (Intel Xeon).", "levels of the glass in the DFT code, once with HSE06 and twice with dielectric-dependent PBE0, 6 runs (100 atoms): 248 to 489 s each on 16 vCPUs (AMD EPYC, Intel Xeon).", "melt and quench of the insulator on the channel with PET-MAD, 10 runs (276 atoms): 1,114 to 1,629 s each on 16 vCPUs (AMD EPYC).", "r²SCAN relaxation of the stack in the DFT code, 10 runs (366 atoms): 523 to 2,220 s each on 16 vCPUs (Intel Xeon)."]}